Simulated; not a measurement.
{"reaction": "[V(SMe)4]2 → 2 V(SMe)4", "what": "Splitting the dimer of tetrakis(methanethiolato)vanadium, in the gas", "ligands": {"SMe": "methanethiolato"}, "about": "Each species is calculated as one uncharged molecule in vacuum, in its lowest form found, whatever its form in a real solid, liquid or vapour. Molecules are chosen to fill series, and some have never been made.", "series": ["Splitting the dimer of M(SMe)4, in the gas", "Splitting the dimer of VZ4, in the gas"], "method": {"program": "The DFT code, in Gaussian basis sets, with all electrons and scalar relativity (X2C).", "structures": "Shapes, conformers and spins were searched with the learned potential OrbMol-v2. The lowest few of each spin were then relaxed in PBE0-D3(BJ), which also gave the harmonic vibrations. That used x2c-TZVPPall on C and H, and the energies' basis on other atoms.", "energies": "Single points on those structures, each with a search for lower electronic states, in x2c-TZVPPall (quadruple zeta from K on) with added diffuse functions, and with no counterpoise correction. Open shells are unrestricted, and so is a singlet where that lowers it. Each species has the spin that is lowest in ωB97M-V, which is the main method. ωB97M(2) is a double hybrid. Its second-order term can fail badly for a partly filled d shell, above all in the first row.", "thermal_terms": "An ideal gas at 1 bar, of rigid rotors with PBE0-D3(BJ)'s unscaled harmonic vibrations. The entropy of modes under about 100 cm⁻¹ is damped by Grimme's formula. Only one conformer counts, so entropies and free energies of floppy molecules are rough. All the methods share these terms, and the spin–orbit shift.", "charges_and_bond_orders": "Intrinsic charges and spin populations come from the DFT code's own form of intrinsic atomic orbitals, and bond orders are Wiberg–Mayer indices in similar orbitals.", "spin_orbit_coupling": "Only degenerate radicals' first-order lowering is counted, from their PBE0 orbitals, or for a free atom from the DFT code's built-in PBE atom."}, "check_against_measurements": "This reaction counts as unchecked, as the check had too few cases like it. On 20 measured enthalpies of splitting dimers (halides of Li, Na, K, Al, Ga, In, Sn and Fe, and Al2Me6), ωB97M-V is off by a mean of 5 kJ/mol (3.1%), and passes the marks that were set beforehand.", "check_of_the_search": "Of 139 random reactions that were searched again, with 2.5 times the effort and other random starts, 0 of 263 species and 2 of 32 saddles came out over 4 kJ/mol lower. The largest fall in a barrier was 41 kJ/mol (13%). The reaction enthalpies moved by a mean of 0.1 kJ/mol (0.04%). That leaves out 1 whose repeat hadn't ended.", "doubts": ["Some of these results are doubtful; see the notes after them."], "products_less_reactants": {"enthalpy_at_298_K_kJ_per_mol": {"ωB97M-V": 112.8, "PBE0-D3(BJ)": 126.2, "r²SCAN-D4": 94.7, "ωB97M(2)": 141.4}, "agreement": "The 4 values agree on its sign. They span 47 kJ/mol, or 41% of ωB97M-V's.", "its_parts_kJ_per_mol": {"ωB97M-V electronic energy": 118.2, "spin–orbit shift": 0.0, "PBE0-D3(BJ) zero-point energy": -9.5, "heating to 298 K": 4.1}, "PBE0-D3(BJ)_entropy_at_298_K_J_per_mol_K": 233, "ωB97M-V_Gibbs_energy_at_1_bar_kJ_per_mol": {"298 K": 43, "500 K": 2, "700 K": -37}, "D3(BJ)_dispersion's_part_of_PBE0's_value_kJ_per_mol": 70.0}, "ceilings_on_the_rate": {"method": "A rough ceiling, as no path was searched: the equilibrium constant, times the rate at which the two products would rejoin if every collision of hard spheres 5 Å across did so, and at most kT/h. A barrier to rejoining, a change of spin or the need to line up makes the real rate lower, perhaps by powers of ten. It's the forward rate alone, in the high-pressure limit, so a small molecule at a reactor's pressure can be far slower, and a surface far faster. The rates aren't checked against measurements, and an error of 10 kJ/mol changes one 8-fold at 300 °C. The methods share their entropies, whose error can be tenfold too, and isn't in the spread.", "200 °C": {"log10_of_the_rate_per_s": {"ωB97M-V": 8.5, "PBE0-D3(BJ)": 7.0, "r²SCAN-D4": 10.5, "ωB97M(2)": 5.3}, "spread_across_methods_in_powers_of_ten": 5.1, "in_ωB97M-V": {"set_by": "the products' parting", "ΔH_kJ_per_mol": 110, "log10_of_the_prefactor_of_exp(−ΔH/RT)_per_s": 20.7}}, "300 °C": {"log10_of_the_rate_per_s": {"ωB97M-V": 10.4, "PBE0-D3(BJ)": 9.2, "r²SCAN-D4": 12.0, "ωB97M(2)": 7.8}, "spread_across_methods_in_powers_of_ten": 4.2, "in_ωB97M-V": {"set_by": "the products' parting", "ΔH_kJ_per_mol": 109, "log10_of_the_prefactor_of_exp(−ΔH/RT)_per_s": 20.3}}, "400 °C": {"log10_of_the_rate_per_s": {"ωB97M-V": 11.7, "PBE0-D3(BJ)": 10.6, "r²SCAN-D4": 13.1, "ωB97M(2)": 9.4}, "spread_across_methods_in_powers_of_ten": 3.6, "in_ωB97M-V": {"set_by": "the products' parting", "ΔH_kJ_per_mol": 107, "log10_of_the_prefactor_of_exp(−ΔH/RT)_per_s": 20.0}}}, "species": [{"species": "[V(SMe)4]2", "name": "tetrakis(methanethiolato)vanadium dimer", "formula": "C8H24S8V2", "spin": "triplet", "⟨S²⟩_in_ωB97M-V": 2.092, "spins_tried": ["singlet", "triplet"], "electronic_energies_of_other_low_spins_over_this_one_kJ_per_mol": {"broken-symmetry singlet (a mixture of spins, with ⟨S²⟩ = 1.08 in ωB97M-V)": {"ωB97M-V": 0.7, "PBE0-D3(BJ)": 0.9, "r²SCAN-D4": 1.4, "ωB97M(2)": 0.8}}, "starts_relaxed": {"by the learned potential": 98, "by DFT, until clearly higher": 7}, "in_PBE0-D3(BJ)": {"bonds_to_the_centre": [{"ligand": "SMe", "count": 1, "distances_Å": {"V–S": 2.266}, "bond_order": 0.96, "relaxed_force_constant_N_per_m": 166, "ligand's_intrinsic_charge_e": -0.27}, {"ligand": "SMe", "count": 4, "distances_Å": {"V–S": 2.229}, "bond_order": 1.05, "relaxed_force_constant_N_per_m": 177, "ligand's_intrinsic_charge_e": -0.22}, {"ligand": "SMe", "count": 1, "binds": "bridging", "distances_Å": {"V–S": [2.295, 2.596]}, "sum_of_those_bonds'_orders": 1.11, "ligand's_intrinsic_charge_e": -0.19}, {"ligand": "SMe", "count": 1, "binds": "bridging", "distances_Å": {"V–S": [2.256, 2.648]}, "sum_of_those_bonds'_orders": 1.14, "ligand's_intrinsic_charge_e": -0.17}, {"ligand": "SMe", "count": 1, "binds": "bridging", "distances_Å": {"V–S": [2.439, 2.444]}, "sum_of_those_bonds'_orders": 0.99, "ligand's_intrinsic_charge_e": -0.21}], "angles_degrees": {"S–V–S": [68, 75, 83, 87, 88, 89, 93, 95, 96, 97, 102, 106, 150, 164, 175]}, "distance_between_the_centres_Å": 3.099, "bond_order_between_the_centres": 0.07, "centre's_charge_e": {"intrinsic": 0.87, "Bader": 1.6}, "centre's_intrinsic_spin_population": 1.32, "dipole_moment_D": 2.31, "highest_filled_level_eV": -5.98, "orbital_gap_eV": 2.89, "zero_point_energy_kJ_per_mol": 831.1, "entropy_at_298_K_J_per_mol_K": 860, "strongest_harmonic_infrared_bands_[cm⁻¹,km/mol]": [[386, 83], [408, 92], [417, 77], [432, 68], [447, 88]], "atoms_Å": "V 0.000 0.000 0.000; C -2.181 -2.174 0.990; S -1.332 -0.736 1.679; H -1.448 -2.915 0.671; H -2.826 -2.591 1.762; H -2.771 -1.875 0.123; C -2.910 1.170 -0.985; S -1.576 0.111 -1.573; H -2.574 2.204 -0.915; H -3.234 0.828 0.001; H -3.739 1.103 -1.689; C -1.573 2.487 2.261; S -0.404 2.406 0.885; H -1.588 3.511 2.630; H -1.296 1.798 3.053; H -2.554 2.222 1.872; C 0.411 -2.066 -2.618; S 0.922 -1.823 -0.901; H 0.981 -2.904 -3.016; H -0.655 -2.284 -2.673; H 0.616 -1.174 -3.208; V 1.755 2.022 1.561; C 1.127 4.062 3.983; S 1.543 2.312 3.754; H 1.308 4.632 3.073; H 0.080 4.149 4.269; H 1.740 4.461 4.790; C 4.530 3.516 2.567; S 3.476 3.363 1.100; H 4.895 2.538 2.872; H 3.977 3.965 3.389; H 5.375 4.149 2.297; C 1.640 -0.905 3.315; S 2.025 -0.215 1.693; H 1.549 -1.983 3.190; H 0.705 -0.504 3.696; H 2.457 -0.677 3.997; C 3.201 0.717 -1.301; S 1.673 1.565 -0.839; H 3.059 0.281 -2.287; H 3.990 1.468 -1.326; H 3.448 -0.065 -0.588"}}, {"species": "V(SMe)4", "name": "tetrakis(methanethiolato)vanadium", "formula": "C4H12S4V", "spin": "doublet", "⟨S²⟩_in_ωB97M-V": 0.78, "starts_relaxed": {"by the learned potential": 32, "by DFT, until clearly higher": 2}, "in_PBE0-D3(BJ)": {"bonds_to_the_centre": [{"ligand": "SMe", "count": 4, "distances_Å": {"V–S": 2.202}, "bond_order": 1.07, "relaxed_force_constant_N_per_m": 212, "ligand's_intrinsic_charge_e": -0.23}], "angles_degrees": {"S–V–S": [109, 110]}, "centre's_charge_e": {"intrinsic": 0.91, "Bader": 1.59}, "centre's_intrinsic_spin_population": 1.25, "dipole_moment_D": 0.01, "highest_filled_level_eV": -6.55, "orbital_gap_eV": 3.86, "zero_point_energy_kJ_per_mol": 410.8, "entropy_at_298_K_J_per_mol_K": 546, "strongest_harmonic_infrared_bands_[cm⁻¹,km/mol]": [[464, 257], [1335, 36], [1461, 44], [1468, 20], [3062, 79]], "atoms_Å": "V 0.000 0.000 0.000; C 0.829 1.167 -2.845; S 1.386 -0.134 -1.705; H 0.889 2.140 -2.361; H -0.197 0.978 -3.154; H 1.484 1.148 -3.715; C -0.673 -1.300 2.825; S 0.550 -1.516 1.499; H -0.454 -2.031 3.601; H -0.604 -0.295 3.238; H -1.677 -1.465 2.438; C -2.025 -2.024 -1.390; S -2.061 -0.349 -0.689; H -1.736 -2.743 -0.626; H -3.027 -2.253 -1.751; H -1.318 -2.069 -2.216; C 1.851 2.168 1.404; S 0.115 2.007 0.896; H 2.504 2.082 0.537; H 1.972 3.149 1.860; H 2.104 1.393 2.126"}}], "notes_on_the_results": {"doubts": ["In ωB97M-V the broken-symmetry singlet (a mixture of spins, with ⟨S²⟩ = 1.08 in ωB97M-V) of [V(SMe)4]2 is only 1 kJ/mol higher, which is too little to be sure of its spin."], "remarks": ["The dimer is bridged by 3 SMe."]}, "run_times": ["search over shapes, conformers and spins, with the learned potential OrbMol-v2, 2 runs (21 to 42 atoms): 182 to 2,009 s each on 4 vCPUs (AMD EPYC).", "PBE0-D3(BJ) relaxations and vibrations, in the DFT code (42 atoms): 1,032 s on one H200.", "single points in four functionals, with PBE0's charges and bond orders, in the DFT code, 2 runs (42 atoms): 838 to 1,028 s each on 32 vCPUs (AMD EPYC, Intel Xeon).", "PBE0-D3(BJ) relaxations and vibrations, in the DFT code (21 atoms): 1,002 s on 8 vCPUs (AMD EPYC).", "single points in four functionals, with PBE0's charges and bond orders, in the DFT code (21 atoms): 512 s on 8 vCPUs (AMD EPYC)."]}